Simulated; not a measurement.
{"formula": "NiRhAl2", "space_group": "Pmma", "property": "orbital make-up of the electronic states", "method": {"name": "r²SCAN, with Löwdin's projections of the states", "program": "our DFT code", "known_error": "In our tests on 61 crystals, our DFT code and VASP agreed within 0.05 eV on a centre and 1 point on a share nine times in ten, but another choice of orbitals often changes a share by 10 to 60% of itself, and typically moves a centre by 0.1 eV, or by 0.3 for an early metal's d and 0.7 for a metal's p."}, "notes": ["Our DFT code projects the states on free atoms' orbitals, made orthogonal by Löwdin's method, and our own script averages over energy, so counts and shares are approximate.", "A shell's centre is the mean energy of the middle 80% of its filled states, over all its element's atoms, and its marks are the means around their 10% and 90% points. Its count includes its share of the bonds, so a formally empty shell has one too.", "Energies are from the Fermi level, and states are counted down to −12 eV, or −17 for Al 3p. A shell may have gaps between its marks, so its centre is a mean and needn't be a level. Weight in a distant band can pull a mark far out, and the centre too.", "Densities of states are of both spins, and are converged to about 5%, except beside narrow peaks and in dips. Those at the Fermi level are averaged over about 0.1 eV, so beside a steep edge they take in its tail.", "The rest of the states lies in shells that aren't named, such as most elements' outer s, or in no orbital, as between the atoms. Most metals' empty p shells aren't projected on, so their neighbours' counts and shares take in part of that weight."], "values": {"filled_shells": {"Ni 3d": {"electrons_per_atom": 9.0, "centre_eV": -2.29, "lower_mark_eV": -3.9, "upper_mark_eV": -1.1}, "Rh 4d": {"electrons_per_atom": 8.5, "centre_eV": -3.44, "lower_mark_eV": -5.8, "upper_mark_eV": -1.7}, "Al 3p": {"electrons_per_atom": 2.2, "centre_eV": -4.57, "lower_mark_eV": -8.2, "upper_mark_eV": -1.4}}, "states_at_the_fermi_level_per_eV_per_atom": 0.42, "mean_states_per_eV_per_atom_in_ranges_from_the_fermi_level": {"−1.5 to 0 eV": 0.38, "−0.3 to 0 eV": 0.56, "0 to 0.3 eV": 0.35, "0 to 1.5 eV": 0.32}, "shares_at_the_fermi_level_percent": {"Ni 3d": 40, "Al 3p": 26, "Rh 4d": 23, "the rest": 11}, "states_at_the_fermi_level_per_eV_per_atom_of_its_element": {"Ni 3d": 0.67, "Rh 4d": 0.39, "Al 3p": 0.22}}, "structure": {"cell": {"a": 4.154, "b": 2.909, "c": 8.309}, "sites": [["Ni", "2e", 0.25, 0, 0.126], ["Rh", "2e", 0.25, 0, 0.628], ["Al", "2f", 0.25, 0.5, 0.3687], ["Al", "2f", 0.25, 0.5, 0.8832]], "relaxed_in": "r²SCAN", "starting_structure": "a calculated one from the Alexandria database"}, "ground_state": {"method": "r²SCAN", "program": "our DFT code", "energy_above_hull_meV_per_atom": 27, "magnetic_order": "none"}, "notes_on_the_results": {"notes": ["Within 1.5 eV of the Fermi level the density of states, per eV and atom and averaged over about 0.1 eV, is highest (0.77) at the lower end of that range. Within 1.5 eV of the Fermi level it is lowest (0.24) at −0.80 eV."]}, "run_times": {"this_property": ["Our DFT code, r²SCAN single point with density of states (8 atoms, 540 k-points, 2,816-point k-mesh for the density of states): 35 s on 16 vCPUs (Intel Xeon)."]}}